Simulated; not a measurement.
{"step": "Ru(CH2CHCHCH)* → Ru* + CH2CHCHCH*", "face": "Ru(10-15)", "about": "Part of a network of reactions for the thermal atomic layer deposition of Ru on itself. The slab was cut from the crystal at rev-vdW-DF2's lattice (a = 2.711, c = 4.276 Å), and is 7.2 Å thick, with its lowest 50% of atoms held. It has narrow (0001) terraces, between steps of both close-packed sorts. In rev-vdW-DF2's tests of this slab with Cl, CO and an adatom, a finer k-mesh than the energies' moved an energy of adsorption by up to 0.01 eV (0.6%), a wider cell (where the site was the same) by 0.01 eV (0.6%), and more held layers by 0.13 eV (7.0%), where the percentages are of those energies' mean size.", "method": "Plane-wave PAW DFT in our DFT code. rev-vdW-DF2 made the structures and vibrations, from starts that learned potentials proposed, and r²SCAN+rVV10, optB88-vdW and RPBE are single points on those structures. optB88-vdW is close kin to rev-vdW-DF2, so their agreement shows little, and RPBE has no dispersion, so it binds large fragments too weakly. A star marks what is adsorbed. Each fragment is alone in its cell on a clean face, where a film that grows is crowded and rough. Energies are electronic, with no zero-point energy unless they say so. The slab is Ru80, with its lowest 40 atoms held, in a cell of 1.35 nm² by 22.5 Å, with a dipole correction. Its k-mesh is 2×2 shifted for structures and 3×3 for energies, which are extrapolated from a Gaussian smearing of 0.2 eV. Each energy had a search for lower electronic states. rev-vdW-DF2's also tested for a magnet, and the other methods have spin only where it found one. Wavenumbers are with the slab held still, so by the reduced mass the stretch of a bond to one of its atoms is too low, by up to about half where that atom is much the lighter. Reactants and products are each at their lowest found, and apart, from runs that aren't among those timed here. Atoms count as bonded within 1.22 times the sum of their covalent radii plus 0.1 Å, and hollows of different stacking aren't told apart.", "search": "The learned potential PET-MAD began 32 scans, and refined the lowest, which it also tried at 24 other places. Another learned potential climbed from 32 copies of the lowest tops. DFT tried 2 of the lowest paths, and a lower one may exist. Moves between sites and conformers are taken to be faster than the step. One calculator jumped between all these structures, which is the likely cause of any warning on its trajectory's energy.", "known_errors": ["Against 15 barriers of small molecules on Ru, Rh, Ir and NiAl, derived from measurements (three are those of functionals that match molecular beams, one of them RPBE), the mean absolute error was 0.41 eV (46% of the mean size) in rev-vdW-DF2, 0.50 (55%) in r²SCAN+rVV10, 0.35 (39%) in optB88-vdW and 0.16 (18%) in RPBE. On average rev-vdW-DF2 put the 7 from the gas 0.56 eV (77%) too low, the 5 splittings on the surface 0.29 eV (31%) too low and the 3 recombinations 0.28 eV (22%) too high. In rev-vdW-DF2, 29 differences between them of over 0.2 eV (0.87 on average) were 58% off, and 86% had the right sign. So rev-vdW-DF2 missed our pass mark (0.2 eV and 25%, with differences under 50% off and 85% right in sign). RPBE met it. Trends between faces are barely tested. No measured case had a halogen, a precursor or a large ligand, or was on Mo or a silicide.", "In all 26 whole reactions that were checked against tabulated enthalpies (of metal halides, carbonyls and RuO₄), all four methods put the way from the gaseous precursor to the film too far uphill, by a mean 1.6 to 1.9 eV a molecule (47% to 57% of the mean size). Their spread doesn't show this error, and how it's shared among the steps is unknown.", "A random 162 steps were searched again on PET-MAD alone, about three times as hard and from another seed. In rev-vdW-DF2 its top was over 0.1 eV lower (about 14% of a typical barrier) in 24, and that much higher in 11. Only 10 of the lower ones were converged saddles that lead to the products, and those were at most 0.5 eV lower.", "As a test of the program alone, VASP made r²SCAN+rVV10 single points on the same structures for 1099 steps of smaller fragments without spin. Its barriers differed from our DFT code's by a mean 0.004 eV (0.6% of their mean size), and by at most 0.03."], "outcome": "The top is a saddle that was converged on DFT's forces, with a negative curvature along its mode. DFT relaxations from its two sides gave the structures before and after it. Those could stop at 0.05 eV/Å, so either may be a shelf and no true minimum.", "top_above_the_reactants_eV": {"rev-vdW-DF2": 0.47, "r²SCAN+rVV10": 0.53, "optB88-vdW": 0.51, "RPBE": 0.64, "range": "0.17 eV, 32% of their mean size (0.06 eV without RPBE)"}, "reaction_energy_eV": {"rev-vdW-DF2": 0.41, "r²SCAN+rVV10": 0.42, "optB88-vdW": 0.52, "RPBE": 0.69, "range": "0.28 eV, 55% of their mean size (0.11 eV without RPBE)", "signs": "agree"}, "rates": {"about": "By transition-state theory, at kT/h over the highest in free energy of the top and the two sides, with no tunnelling, diffusion or count of equivalent paths. Where two fragments meet, a constant is per site, and is to be multiplied by both coverages. The adsorbate's atoms vibrate harmonically on a rigid slab, with imaginary modes and those under 50 cm⁻¹ raised to that, which understates the entropy of what is loosely bound.", "°C": [200, 300, 400], "forward": {"rev-vdW-DF2_zero_point_change_to_the_top_eV": -0.05, "rev-vdW-DF2_prefactor_over_the_top_at_300_°C_per_s": "4.1e+12", "log10_rate_constant_per_s": {"rev-vdW-DF2": [8.1, 8.9, 9.5], "r²SCAN+rVV10": [7.5, 8.4, 9.1], "optB88-vdW": [7.7, 8.6, 9.2], "RPBE": [6.3, 7.4, 8.2], "range": [1.8, 1.5, 1.3], "range_without_RPBE": [0.6, 0.5, 0.4]}}, "backward": {"rev-vdW-DF2_zero_point_change_to_the_top_eV": 0.05, "rev-vdW-DF2_prefactor_over_the_top_at_300_°C_per_s": "3.8e+12", "log10_rate_constant_per_s": {"rev-vdW-DF2": [11.4, 11.6, 11.7], "r²SCAN+rVV10": [10.9, 11.2, 11.4], "optB88-vdW": [12.2, 12.3, 12.3], "RPBE": [12.5, 12.6, 12.6], "range": [1.6, 1.4, 1.2], "range_without_RPBE": [1.3, 1.1, 0.9]}}}, "in_rev-vdW-DF2": {"apart": {"Ru(CH2CHCHCH)*": "Ru to 5 Ru; C to 2 Ru (×2); C to 1 Ru (×2)", "Ru*": "Ru to 5 Ru", "CH2CHCHCH*": "C to 3 Ru; H to 1 Ru; C to 2 Ru (×2); C to 1 Ru"}, "along_the_path": {"before": {"eV_against_the_top_on_the_structures_mesh": -0.1, "parting_Ru1–C2_Å": 2.15, "bonded": "Ru to 5 Ru; C to 1 Ru (×3); C to 2 Ru; H to 1 Ru"}, "top": {"eV_against_the_top_on_the_structures_mesh": 0.0, "parting_Ru1–C2_Å": 2.61, "bonded": "Ru to 5 Ru; C to 1 Ru (×3); C to 2 Ru; H to 1 Ru"}, "after": {"eV_against_the_top_on_the_structures_mesh": -0.16, "parting_Ru1–C2_Å": 3.29, "bonded": "Ru to 5 Ru; C to 3 Ru (×2); C to 1 Ru (×2); H to 1 Ru"}}, "at_the_top": {"bonds_to_the_slab_Å": {"Ru1–Ru(s)": [2.49, 2.49, 2.6, 2.61, 2.62], "C2–Ru(s)": [2.04], "C4–Ru(s)": [2.23], "C6–Ru(s)": [2.34, 2.44], "H7–Ru(s)": [1.96], "C8–Ru(s)": [2.15]}, "own_bonds_Å": {"C2–C4": 1.45, "C4–C6": 1.44, "C6–H7": 1.15, "C6–C8": 1.45}, "bader_charge_e": -0.61, "bader_charges_e": {"Ru1": 0.03, "C2": -0.35, "C4": -0.11, "C6": -0.17, "C8": -0.15}, "work_function_eV": {"clean": 4.87, "with_it": 4.45}, "d_band_centre_of_the_bonded_atoms_when_clean_eV": -1.44, "largest_move_of_a_slab_atom_Å": 0.1, "wavenumbers_cm-1": "145i 111 128 141 166 196 297 312 381 443 497 557 645 679 832 879 920 994 1056 1090 1162 1180 1242 1367 1406 2411 2922 2964 2993 3049", "structure_Å": "Ru1 0.00 0.00 0.58; C2 -2.47 -0.35 1.33; H3 -2.65 0.54 1.96; C4 -3.04 -1.56 1.89; H5 -3.66 -1.50 2.79; C6 -2.62 -2.88 1.48; H7 -1.51 -2.91 1.14; C8 -3.12 -4.15 1.97; H9 -2.36 -4.89 2.24; H10 -3.95 -4.10 2.68; Ru(s) -0.20 1.40 -1.47; Ru(s) 0.10 -1.40 -1.47; Ru(s) -2.26 -0.21 -0.70; Ru(s) 1.98 1.56 -0.12; Ru(s) 2.26 -1.08 -0.12; Ru(s) -4.24 -1.78 0.03; Ru(s) -1.95 -2.98 -0.76; Ru(s) -3.96 -4.53 0.03"}}, "notes": ["In RPBE the top lies below the reactants or the products, so the barrier is only the rise to the higher of those."], "run_times": ["a search for a fragment's poses with the learned potential PET-MAD (90 atoms): 693 s on 16 vCPUs (AMD EPYC).", "a search for a step's saddles with the learned potential PET-MAD (90 atoms): 552 s on 16 vCPUs (Intel Xeon).", "rev-vdW-DF2 search for a saddle and its ends in our DFT code, with the learned potential PET-MAD choosing the steps (90 atoms): 1,095 s on 16 vCPUs (AMD EPYC).", "rev-vdW-DF2 relaxation of a slab in our DFT code (80 atoms): 45 s on 16 vCPUs (AMD EPYC).", "rev-vdW-DF2 single point on a slab in our DFT code, with a search for lower electronic states, 3 runs (80 to 90 atoms): 29 to 489 s each on 16 vCPUs (AMD EPYC).", "r²SCAN+rVV10 single point on a slab in our DFT code, with a search for lower electronic states, 2 runs (80 to 90 atoms): 156 to 248 s each on 16 vCPUs (AMD EPYC).", "optB88-vdW single point on a slab in our DFT code, with a search for lower electronic states, 2 runs (80 to 90 atoms): 54 to 61 s each on 16 vCPUs (AMD EPYC).", "RPBE single point on a slab in our DFT code, with a search for lower electronic states, 2 runs (80 to 90 atoms): 37 to 47 s each on 16 vCPUs (AMD EPYC).", "searches for saddles and their ends with a learned potential, and not DFT (90 atoms): 35 s on one shared H100.", "rev-vdW-DF2 force constants of an adsorbate by finite differences in our DFT code, 2 runs (90 atoms): 592 to 637 s each on 16 vCPUs (AMD EPYC)."]}